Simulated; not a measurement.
{"formula": "Mg3Si9B36C", "space_group": "R3m", "property": "Bader charges", "method": {"name": "r²SCAN, with Bader's analysis of the density", "program": "our DFT code", "known_error": "In our tests on over 100 crystals, our DFT code's and VASP's mean charges of an element differed by 0.01 e in the median, and by about 0.3 e at most, in perchlorates, where our DFT code's match a calculation with all the electrons."}, "notes": ["Sites are numbered by element in the order of the structure's list, and are given only where an element's atoms differ by 0.05 e or more.", "A Bader charge is not an oxidation state: in a salt it's usually smaller, and in an alloy it also counts how the atoms share the space.", "Our own script averages the atoms' charges, and gives any maximum of the density on a bond between two like atoms of a non-metal or metalloid to those atoms.", "The remaining notes are on the crystal's structure and ground state.", "The gap in r²SCAN is typically 20 to 30% too narrow, by our tests."], "values": {"mean_charges_e": {"Mg": 1.72, "Si": 1.11, "B": -0.35, "C": -2.51}, "charges_of_unlike_sites_e": {"Si1": -0.43, "Si2": -0.47, "Si3": 2.58, "Si4": 1.39, "Si5": 1.38, "B1": -0.66, "B2": -0.67, "B3": -0.65, "B4": 0.68, "B5": -0.09, "B6": -0.67, "B7": -0.69, "B8": -0.02}, "mean_basin_volumes_Å3": {"Mg": 6.0, "Si": 13.1, "B": 9.2, "C": 14.4}}, "structure": {"cell": {"a": 10.084, "c": 16.382}, "sites": [["Mg", "9b", 0.1653, 0.8347, 0], ["Si", "3a", 0, 0, 0.1011], ["Si", "3a", 0, 0, 0.2445], ["Si", "3a", 0, 0, 0.6257], ["Si", "9b", 0.132, 0.868, 0.2769], ["Si", "9b", 0.2027, 0.7973, 0.7303], ["B", "9b", 0.0969, 0.9031, 0.5676], ["B", "9b", 0.1482, 0.8518, 0.4004], ["B", "9b", 0.1901, 0.8099, 0.6062], ["B", "9b", 0.2474, 0.7526, 0.4404], ["B", "18c", 0.0034, 0.1765, 0.8694], ["B", "18c", 0.0084, 0.3035, 0.5539], ["B", "18c", 0.0438, 0.3714, 0.4519], ["B", "18c", 0.1557, 0.4876, 0.1384], ["C", "3a", 0, 0, 0.7371]], "relaxed_in": "r²SCAN", "starting_structure": "a calculated one from the Materials Project"}, "ground_state": {"method": "r²SCAN", "program": "our DFT code", "energy_above_hull_meV_per_atom": 0, "magnetic_order": "none"}, "run_times": {"this_property": ["Our DFT code, r²SCAN single point with Bader charges (49 atoms, 108 k-points): 41 s on 16 vCPUs (AMD EPYC)."]}}